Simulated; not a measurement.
{"series": "On NiCl₂(10-14) with one added NiCl₂ unit, one Ni atom takes one NMe₂ after another", "what_changes": "their number", "about": "These values are gathered from the members' own records, and the series may have further members that aren't given here. A pair of members is compared in the methods that have both. The methods disagree on it if two put it in opposite orders, each by more than any stated margin, and it's otherwise too close to tell if one is within that margin. Signs are counted likewise. A percentage is null where the mean size is within the margin. Agreement between methods doesn't show that they're right.", "quantities": [{"quantity": "the energy to take up the last ligand from its acid, in eV", "methods_and_checks": ["A model of a step in thermal atomic layer etching. Materials and reagents are varied systematically, so this pair needn't be a known or workable etch. Each value is the energy of its equation's right side less the left, so a large positive one is a very unfavourable step. What isn't in square brackets is a gas. Each gas is the one written molecule, though some would condense or form dimers, as those of Al and Ga do strongly. Plane-wave PAW DFT, with no zero-point terms. Learned potentials proposed the structures, r²SCAN+rVV10 converged them, and any other method is a single point on those. RPBE has no dispersion term, so can put a state that dispersion binds, as it does a large adsorbed molecule, far too high. This sort missed our check against the temperatures at which chlorosilanes and TiCl₄ begin to etch fluoride powders, which tests only an order. Over 17 cases, the energy of an atom's whole removal from one flat face in r²SCAN+rVV10 put 28 of 38 like pairs (74%) in the measured order, where the mark was 75% and chance gives 50%. Those cases rest on seven slabs, and no other ligand or sort of surface was tested. With two or more ligands on the atom, one search alone can miss a far lower form. "], "members": [{"member": "1", "note": "[surface] + HNMe₂ → [Ni with 1 NMe₂] + HCl. It starts from a rebuilt surface, 0.07 eV below the prepared one in r²SCAN+rVV10, in which the Ni atom has moved 2.9 Å and has 4 Cl as neighbours. With 1 NMe₂, the Ni atom has moved 3.4 Å from its place in the rebuilt surface. NMe₂ is dimethylamide. RPBE and rev-vdW-DF2 are less sure here.", "r²SCAN+rVV10": 0.29, "HSE06-D3(BJ)": 0.43, "rev-vdW-DF2": 0.1}, {"member": "2", "note": "[Ni with 1 NMe₂] + HNMe₂ → [Ni with 2 NMe₂] + HCl. It starts from a rebuilt surface, 0.07 eV below the prepared one in r²SCAN+rVV10, in which the Ni atom has moved 2.9 Å and has 4 Cl as neighbours. With 1 NMe₂, the Ni atom has moved 3.4 Å from its place in the rebuilt surface. With 2 NMe₂, the Ni atom has moved 3.4 Å from its place in the rebuilt surface. NMe₂ is dimethylamide. RPBE and rev-vdW-DF2 are less sure here. Its own record lists a doubt.", "HSE06-D3(BJ)": 0.61, "rev-vdW-DF2": 0.34, "RPBE": 0.9}]}, {"quantity": "the energy for the atom to leave with its ligands, in eV", "methods_and_checks": ["A model of a step in thermal atomic layer etching. Materials and reagents are varied systematically, so this pair needn't be a known or workable etch. Each value is the energy of its equation's right side less the left, so a large positive one is a very unfavourable step. What isn't in square brackets is a gas. Each gas is the one written molecule, though some would condense or form dimers, as those of Al and Ga do strongly. Plane-wave PAW DFT, with no zero-point terms. Learned potentials proposed the structures, r²SCAN+rVV10 converged them, and any other method is a single point on those. RPBE has no dispersion term, so can put a state that dispersion binds, as it does a large adsorbed molecule, far too high. This sort missed our check against the temperatures at which chlorosilanes and TiCl₄ begin to etch fluoride powders, which tests only an order. Over 17 cases, the energy of an atom's whole removal from one flat face in r²SCAN+rVV10 put 28 of 38 like pairs (74%) in the measured order, where the mark was 75% and chance gives 50%. Those cases rest on seven slabs, and no other ligand or sort of surface was tested. With two or more ligands on the atom, one search alone can miss a far lower form. "], "members": [{"member": "1", "note": "[Ni with 1 NMe₂] → [vacancy] + NiCl(NMe₂). It starts from a rebuilt surface, 0.07 eV below the prepared one in r²SCAN+rVV10, in which the Ni atom has moved 2.9 Å and has 4 Cl as neighbours. With 1 NMe₂, the Ni atom has moved 3.4 Å from its place in the rebuilt surface. RPBE and rev-vdW-DF2 are less sure here.", "r²SCAN+rVV10": 1.92, "HSE06-D3(BJ)": 1.79, "rev-vdW-DF2": 1.48, "RPBE": 0.2}, {"member": "2", "note": "[Ni with 2 NMe₂] → [vacancy] + Ni(NMe₂)₂. It starts from a rebuilt surface, 0.07 eV below the prepared one in r²SCAN+rVV10, in which the Ni atom has moved 2.9 Å and has 4 Cl as neighbours. With 2 NMe₂, the Ni atom has moved 3.4 Å from its place in the rebuilt surface. The Ni ion's spin changes, on which methods differ much. RPBE and rev-vdW-DF2 are less sure here. Its own record lists a doubt.", "r²SCAN+rVV10": 2.39, "HSE06-D3(BJ)": 2.44, "rev-vdW-DF2": 1.62, "RPBE": 0.05}], "agreement": {"margin": 0.03, "all methods but RPBE": {"on_each_member's_sign": {"agree": 2, "disagree": 0}, "on_each_pair's_order": {"agree": 1, "disagree": 0}}, "all methods": {"on_each_member's_sign": {"agree": 2, "disagree": 0}, "on_each_pair's_order": {"agree": 0, "disagree": 1}}, "HSE06-D3(BJ) against r²SCAN+rVV10": {"on_each_member's_sign": {"agree": 2, "disagree": 0}, "on_each_pair's_order": {"agree": 1, "disagree": 0}, "mean_difference": -0.04, "mean_absolute_difference_as_percent_of_the_mean_size": 4.2, "mean_absolute_difference_in_changes_between_members_as_percent_of_their_mean_size": 38.3}, "rev-vdW-DF2 against r²SCAN+rVV10": {"on_each_member's_sign": {"agree": 2, "disagree": 0}, "on_each_pair's_order": {"agree": 1, "disagree": 0}, "mean_difference": -0.605, "mean_absolute_difference_as_percent_of_the_mean_size": 28.1, "mean_absolute_difference_in_changes_between_members_as_percent_of_their_mean_size": 70.2}, "RPBE against r²SCAN+rVV10": {"on_each_member's_sign": {"agree": 2, "disagree": 0}, "on_each_pair's_order": {"agree": 0, "disagree": 1}, "mean_difference": -2.03, "mean_absolute_difference_as_percent_of_the_mean_size": 94.2, "mean_absolute_difference_in_changes_between_members_as_percent_of_their_mean_size": 131.9}}}, {"quantity": "the energy of the whole removal from this site, in eV", "methods_and_checks": ["A model of a step in thermal atomic layer etching. Materials and reagents are varied systematically, so this pair needn't be a known or workable etch. Each value is the energy of its equation's right side less the left, so a large positive one is a very unfavourable step. What isn't in square brackets is a gas. Each gas is the one written molecule, though some would condense or form dimers, as those of Al and Ga do strongly. Plane-wave PAW DFT, with no zero-point terms. Learned potentials proposed the structures, r²SCAN+rVV10 converged them, and any other method is a single point on those. RPBE has no dispersion term, so can put a state that dispersion binds, as it does a large adsorbed molecule, far too high. This sort missed our check against the temperatures at which chlorosilanes and TiCl₄ begin to etch fluoride powders, which tests only an order. Over 17 cases, the energy of an atom's whole removal from one flat face in r²SCAN+rVV10 put 28 of 38 like pairs (74%) in the measured order, where the mark was 75% and chance gives 50%. Those cases rest on seven slabs, and no other ligand or sort of surface was tested. With two or more ligands on the atom, one search alone can miss a far lower form. "], "members": [{"member": "1", "note": "[surface] + HNMe₂ → [vacancy] + NiCl(NMe₂) + HCl. It starts from a rebuilt surface, 0.07 eV below the prepared one in r²SCAN+rVV10, in which the Ni atom has moved 2.9 Å and has 4 Cl as neighbours. RPBE and rev-vdW-DF2 are less sure here.", "r²SCAN+rVV10": 2.21, "HSE06-D3(BJ)": 2.22, "rev-vdW-DF2": 1.58, "ωB97M-V": 2.34}, {"member": "2", "note": "[surface] + 2 HNMe₂ → [vacancy] + Ni(NMe₂)₂ + 2 HCl. It starts from a rebuilt surface, 0.07 eV below the prepared one in r²SCAN+rVV10, in which the Ni atom has moved 2.9 Å and has 4 Cl as neighbours. The Ni ion's spin changes, on which methods differ much. RPBE and rev-vdW-DF2 are less sure here. Its own record lists a doubt.", "r²SCAN+rVV10": 3.25, "HSE06-D3(BJ)": 3.47, "rev-vdW-DF2": 2.05, "RPBE": 1.52, "ωB97M-V": 3.63}]}, {"quantity": "the energy of the whole removal from the bulk crystal, in eV", "methods_and_checks": ["A model of a step in thermal atomic layer etching. Materials and reagents are varied systematically, so this pair needn't be a known or workable etch. Each value is the energy of its equation's right side less the left, so a large positive one is a very unfavourable step. What isn't in square brackets is a gas. Each gas is the one written molecule, though some would condense or form dimers, as those of Al and Ga do strongly. Plane-wave PAW DFT, with no zero-point terms. Learned potentials proposed the structures, r²SCAN+rVV10 converged them, and any other method is a single point on those. RPBE has no dispersion term, so can put a state that dispersion binds, as it does a large adsorbed molecule, far too high. This sort missed our check against the temperatures at which chlorosilanes and TiCl₄ begin to etch fluoride powders, which tests only an order. Over 17 cases, the energy of an atom's whole removal from one flat face in r²SCAN+rVV10 put 28 of 38 like pairs (74%) in the measured order, where the mark was 75% and chance gives 50%. Those cases rest on seven slabs, and no other ligand or sort of surface was tested. With two or more ligands on the atom, one search alone can miss a far lower form. "], "members": [{"member": "1", "note": "[Ni's share of the crystal] + HNMe₂ → NiCl(NMe₂) + HCl.", "r²SCAN+rVV10": 3.28, "HSE06-D3(BJ)": 3.34, "rev-vdW-DF2": 2.58, "RPBE": 1.52, "ωB97M-V": 3.47}, {"member": "2", "note": "[Ni's share of the crystal] + 2 HNMe₂ → Ni(NMe₂)₂ + 2 HCl. The Ni ion's spin changes, on which methods differ much. Its own record lists a doubt.", "r²SCAN+rVV10": 4.32, "HSE06-D3(BJ)": 4.59, "rev-vdW-DF2": 3.05, "RPBE": 2.28, "ωB97M-V": 4.76}], "agreement": {"margin": 0.03, "all methods but RPBE": {"on_each_member's_sign": {"agree": 2, "disagree": 0}, "on_each_pair's_order": {"agree": 1, "disagree": 0}}, "all methods": {"on_each_member's_sign": {"agree": 2, "disagree": 0}, "on_each_pair's_order": {"agree": 1, "disagree": 0}}, "HSE06-D3(BJ) against r²SCAN+rVV10": {"on_each_member's_sign": {"agree": 2, "disagree": 0}, "on_each_pair's_order": {"agree": 1, "disagree": 0}, "mean_difference": 0.165, "mean_absolute_difference_as_percent_of_the_mean_size": 4.3, "mean_absolute_difference_in_changes_between_members_as_percent_of_their_mean_size": 20.2}, "rev-vdW-DF2 against r²SCAN+rVV10": {"on_each_member's_sign": {"agree": 2, "disagree": 0}, "on_each_pair's_order": {"agree": 1, "disagree": 0}, "mean_difference": -0.985, "mean_absolute_difference_as_percent_of_the_mean_size": 25.9, "mean_absolute_difference_in_changes_between_members_as_percent_of_their_mean_size": 54.8}, "ωB97M-V against r²SCAN+rVV10": {"on_each_member's_sign": {"agree": 2, "disagree": 0}, "on_each_pair's_order": {"agree": 1, "disagree": 0}, "mean_difference": 0.315, "mean_absolute_difference_as_percent_of_the_mean_size": 8.3, "mean_absolute_difference_in_changes_between_members_as_percent_of_their_mean_size": 24.0}, "RPBE against r²SCAN+rVV10": {"on_each_member's_sign": {"agree": 2, "disagree": 0}, "on_each_pair's_order": {"agree": 1, "disagree": 0}, "mean_difference": -1.9, "mean_absolute_difference_as_percent_of_the_mean_size": 50.0, "mean_absolute_difference_in_changes_between_members_as_percent_of_their_mean_size": 26.9}}}]}